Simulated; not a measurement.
{"formula": "Na2NiSe2", "space_group": "Cmc2_1", "property": "Bader charges", "method": {"name": "r²SCAN, with Bader's analysis of the density", "program": "our DFT code", "known_error": "In our tests on over 100 crystals, our DFT code's and VASP's mean charges of an element differed by 0.01 e in the median, and by about 0.3 e at most, in perchlorates, where our DFT code's match a calculation with all the electrons."}, "notes": ["A Bader charge is not an oxidation state: in a salt it's usually smaller, and in an alloy it also counts how the atoms share the space.", "Our own script averages the atoms' charges, and gives any maximum of the density on a bond between two like atoms of a non-metal or metalloid to those atoms."], "structure": {"cell": {"a": 3.518, "b": 10.75, "c": 11.211}, "sites": [["Na", "4a", 0, 0.0661, 0], ["Na", "4a", 0, 0.3246, 0.2161], ["Ni", "4a", 0, 0.3672, 0.8747], ["Se", "4a", 0, 0.0499, 0.2613], ["Se", "4a", 0, 0.2151, 0.4887]], "relaxed_in": "r²SCAN", "starting_structure": "a calculated one, made by putting other elements into a structure from the Materials Project or the Crystallography Open Database and relaxing it with the learned potential PET-OMat"}, "values": {"mean_charges_e": {"Na": 0.85, "Ni": 0.26, "Se": -0.98}, "mean_basin_volumes_Å3": {"Na": 9.9, "Ni": 17.0, "Se": 34.6}}, "ground_state": {"method": "r²SCAN", "program": "our DFT code", "energy_above_hull_meV_per_atom": 19, "magnetic_order": "none"}, "notes_on_the_results": {"notes": ["The remaining notes are on the crystal's structure and ground state.", "At its size, the gap in r²SCAN is typically 20 to 40% too narrow, by our tests, and can be under half the real one."]}, "run_times": {"this_property": ["Our DFT code, r²SCAN single point with Bader charges (10 atoms, 192 k-points): 61 s on 4 vCPUs (Intel Xeon)."]}}